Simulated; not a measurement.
{"formula": "Pd2Al", "space_group": "Pnma", "property": "core-level shift in X-ray photoemission", "of": {"line": "Al 2p", "reference": "aluminium, in space group 225"}, "method": {"name": "r²SCAN without spin–orbit coupling, with a core electron lifted to the Fermi level on one atom in a supercell of 48 atoms, and the valence electrons relaxed (ΔSCF). Our own script subtracts the reference crystal's result", "program": "VASP 6.6.1", "known_error": "In our tests on 43 lines of metals it missed the measured shifts by 0.3 eV on average, and Pd's and Pt's in intermetallics were about 0.6 too high."}, "notes": ["A positive shift is a higher binding energy than the reference's. The initial-state part is from the level's depth in the ground state, and the screening part is positive where the hole is screened less well than in the reference. Satellites, vibrations and surfaces are left out.", "The level's depth is from the crystal's own cell, and the screening part from two runs of the supercell with the same settings, with the hole and without. There the hole's atom is a species of its own, and the others may have softer PAW files.", "The reference was calculated at its measured structure."], "caution": "The crystal's structure or ground state is in some doubt; see the notes after the results.", "structure": {"cell": {"a": 5.422, "b": 4.068, "c": 7.8}, "sites": [["Pd", "4c", 0.0425, 0.25, 0.2114], ["Pd", "4c", 0.1647, 0.25, 0.5667], ["Al", "4c", 0.1949, 0.25, 0.8951]], "relaxed_in": "r²SCAN", "starting_structure": "a calculated one from the Materials Project"}, "values": {"binding_energy_from_the_fermi_level_eV": 72.57, "binding_energy_shift_eV": -0.13, "initial_state_part_eV": -0.48, "screening_part_eV": 0.35, "counted_from": "the Fermi level", "reference_counted_from": "the Fermi level"}, "ground_state": {"method": "r²SCAN", "program": "our DFT code", "energy_above_hull_meV_per_atom": 0, "magnetic_order": "none"}, "notes_on_the_results": {"notes": ["The remaining notes are on the crystal's structure and ground state.", "Learned potentials relaxed some other structures of this formula and put them higher, and DFT didn't calculate them, so one may still be lower."]}, "run_times": {"this_property": ["VASP, r²SCAN ground state with its core levels, 2 runs: 12 s (1 atom, 23×23×23 k-mesh) and 3.8 min (12 atoms, 504 k-points) on 16 vCPUs (AMD EPYC).", "VASP, r²SCAN ΔSCF core-level binding energy from a ground state and a core-hole run, 2 runs: 77 s (27 atoms, 4×4×4 k-mesh) and 7.8 min (48 atoms, 32 k-points) on 16 vCPUs.", "Together these used 3.5 vCPU-hours.", "Its runs, timed or not, include those on its reference."]}}